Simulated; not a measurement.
{"formula": "Rb2BiTe2", "space_group": "Cmc2_1", "property": "relaxed structure and formation energy", "method": {"name": "r²SCAN+rVV10", "program": "our DFT code"}, "notes": ["A learned potential took the relaxation's first steps, and DFT finished it. No distortion of lower symmetry was looked for, except any that an order of spins or orbitals brings, so the crystal may be unstable against one.", "The values with spin–orbit coupling rest on a further run, with no atom moved and the spins started along c. All the others leave it out. In our tests on six compounds, our DFT code and VASP differed by 0.01 eV per atom on average in the coupling's effect on the formation energy.", "The hull is built from a list of measured and predicted phases of these elements, in the same method. Most of those were relaxed by a learned potential and then loosely by DFT, which in a few left the potential's cell as it was.", "Without spin–orbit coupling, which lowers free atoms of Tl, Pb, Bi and Po, the cohesive energy is too high.", "A label such as Rb1 counts that element's sites, in the structure's order.", "The formation energy is relative to bcc Rb, rhombohedral Bi and trigonal Te.", "Our list of phases has no other structure of this formula, so none was compared.", "Its gap is called direct or indirect in the zone of the magnetic cell, which is twice as large as the crystal's primitive cell and folds its bands.", "Its two gaps alone don't show whether spin–orbit coupling has inverted the bands.", "Without spin–orbit coupling, the gap in r²SCAN+rVV10 of a compound of Pb, Bi or Po can be far wider than the real one, as it is in PbTe and Bi₂Te₃.", "With spin–orbit coupling a gap in r²SCAN+rVV10 is usually too narrow, unless the bands are inverted, so it needn't be nearer the real one than the gap without.", "r²SCAN+rVV10 can choose the wrong magnetic order, or give one to a crystal that really has none."], "structure": {"cell": {"a": 4.576, "b": 13.237, "c": 13.995}, "sites": [["Rb", "4a", 0, 0.0632, 0], ["Rb", "4a", 0, 0.3153, 0.2063], ["Bi", "4a", 0, 0.3669, 0.8668], ["Te", "4a", 0, 0.0295, 0.2526], ["Te", "4a", 0, 0.2243, 0.4937]], "relaxed_in": "r²SCAN+rVV10", "before_relaxation": {"source": "a calculated one from the Alexandria database", "space_group": "Cmc2_1", "cell": {"a": 4.641, "b": 13.492, "c": 14.282}, "sites": [["Rb", "4a", 0, 0.0668, 0], ["Rb", "4a", 0, 0.3175, 0.2054], ["Bi", "4a", 0, 0.3702, 0.8678], ["Te", "4a", 0, 0.0324, 0.2533], ["Te", "4a", 0, 0.2205, 0.4906]]}}, "values": {"formation_energy_eV_per_atom": -0.81, "energy_above_hull_meV_per_atom": 77, "cohesive_energy_eV_per_atom": 2.65, "band_gap_eV": 0.38, "gap_is_direct": false, "least_direct_gap_eV": 0.6, "density_g_per_cm3": 4.98, "volume_Å3_per_atom": 42.38, "magnetic_order": "antiferromagnetic", "kind_of_order_is_decided_in_this_method": true, "net_moment_μB_per_formula_unit": 0.0, "formation_energy_with_spin_orbit_eV_per_atom": -0.793, "band_gap_with_spin_orbit_eV": 0.18, "dimensions_of_bonding": 3, "is_polar": true, "nearest_neighbours_Å": {"Bi–Te": 3.11, "Rb–Te": 3.56}, "neighbours": {"Rb1": "5 Te at 3.56 to 3.81 Å and 2 Bi at 3.93 Å", "Rb2": "6 Te at 3.70 to 4.20 Å and 2 Bi at 4.01 Å [distorted RbTe₆ trigonal prism]", "Bi": "4 Te (2 at 3.11 and 2 at 3.14 Å) and 4 Rb (2 at 3.93 and 2 at 4.01 Å) [BiTe₄ square, angles 86 to 95°]", "Te1": "2 Bi at 3.11 Å (95° apart) and 5 Rb at 3.56 to 3.84 Å", "Te2": "2 Bi at 3.14 Å (94° apart) and 6 Rb at 3.63 to 4.20 Å"}, "lowest_mixture_of_other_formulas": [{"formula": "Rb3BiTe3", "space_group": "P2_13", "share_of_atoms": 0.933, "formation_energy_eV_per_atom": -0.95, "structure_is_by_analogy": true}, {"formula": "Bi", "share_of_atoms": 0.067}], "energy_above_that_mixture_meV_per_atom": 77}, "notes_on_the_results": {"notes": ["Through its 4 Te, Bi shares edges with 2 Bi. That count leaves out Rb."], "on_the_method": {"known_error": "On compounds with a large volume per atom in our tests, it missed measured formation enthalpies by 0.06 eV per atom and volumes by 1.7% on average. Its competing phases and elements may have used any of our builds. Put on one zero, their energies agreed within 0.13 meV per atom in nine of ten, but about one magnetic run in fifty ended in another state."}}, "run_times": {"relaxation_and_ground_state": ["The learned potential PET-MAD, first guess at the structure, which DFT may not use (10 atoms): 8 s on 4 vCPUs (AMD EPYC).", "Our DFT code, r²SCAN+rVV10 single point, 3 runs (10 atoms): from 16 s (80 k-points, light settings) to 47 s (24 k-points, spin-polarised) on 4 vCPUs (Intel Xeon), summing to 84 s.", "Our DFT code, r²SCAN+rVV10 single point, 10 runs (spin-polarised, light settings): from 8 s (10 atoms, 80 k-points) to 38 s (20 atoms, 48 k-points) on 16 vCPUs (Intel Xeon), summing to 4.0 min.", "Our DFT code, r²SCAN+rVV10 relaxation, 4 runs: from 17 s (10 atoms, 216 k-points, 2 steps) to 66 s (20 atoms, 48 k-points, spin-polarised, 2 steps) on 16 vCPUs (Intel Xeon), summing to 2.6 min.", "Our DFT code, r²SCAN+rVV10 single point with band energies, 3 runs (20 atoms, spin-polarised): from 29 s (20 k-points, bands at 11 k-points) to 2.1 min (48 k-points, bands at 76 k-points) on 16 vCPUs (Intel Xeon), summing to 4.1 min.", "Our DFT code, r²SCAN+rVV10+SOC single point with band energies, 2 runs (20 atoms, 20 k-points): 1.7 min (with a search for the band edges over many further k-points) and 1.7 min (bands at 11 k-points) on 16 vCPUs (Intel Xeon).", "Together these used 3.9 vCPU-hours."]}}